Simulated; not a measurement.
{"formula": "FeN", "space_group": "P6_3/mmc", "property": "orbital make-up of the electronic states", "method": {"name": "r²SCAN, with Löwdin's projections of the states", "program": "our DFT code", "known_error": "In our tests on 61 crystals, our DFT code and VASP agreed within 0.05 eV on a centre and 1 point on a share nine times in ten, but another choice of orbitals often changes a share by 10 to 60% of itself, and typically moves a centre by 0.1 eV, or by 0.3 for an early metal's d and 0.7 for a metal's p."}, "notes": ["Our DFT code projects the states on free atoms' orbitals, made orthogonal by Löwdin's method, and our own script averages over energy, so counts and shares are approximate.", "A shell's centre is the mean energy of the middle 80% of its filled states, over all its element's atoms, and its marks are the means around their 10% and 90% points. Its count includes its share of the bonds, so a formally empty shell has one too.", "What a shell has below the lowest energy that is counted, as in the 2s bands of N, O and F, is left out, so its count can be short.", "Energies are from the Fermi level, and states are counted down to −12 eV. A shell may have gaps between its marks, so its centre is a mean and needn't be a level. Weight in a distant band can pull a mark far out, and the centre too.", "Densities of states are of both spins, and are converged to about 5%, except beside narrow peaks and in dips. Those at the Fermi level are averaged over about 0.1 eV, so beside a steep edge they take in its tail.", "The rest of the states lies in shells that aren't named, such as most elements' outer s, or in no orbital, as between the atoms. Most metals' empty p shells aren't projected on, so their neighbours' counts and shares take in part of that weight.", "The remaining notes are on the crystal's structure and ground state.", "A real form can lie above another if it is made at high pressure or temperature. DFT can also misrank two forms, as r²SCAN puts rutile above anatase, and hcp Co above bcc.", "r²SCAN can give a metal moments that are too large, or that the real one lacks, and can choose the wrong order."], "values": {"filled_shells": {"Fe 3d": {"electrons_per_atom": 6.2, "centre_eV": -3.94, "lower_mark_eV": -6.7, "upper_mark_eV": -1.1}, "N 2p": {"electrons_per_atom": 4.3, "centre_eV": -5.16, "lower_mark_eV": -7.7, "upper_mark_eV": -1.6}}, "states_at_the_fermi_level_per_eV_per_atom": 0.26, "mean_states_per_eV_per_atom_in_ranges_from_the_fermi_level": {"−1.5 to 0 eV": 0.48, "−0.3 to 0 eV": 0.24, "0 to 0.3 eV": 0.62, "0 to 1.5 eV": 0.96}, "shares_at_the_fermi_level_percent": {"Fe 3d": 71, "N 2p": 25, "the rest": 4}, "states_at_the_fermi_level_per_eV_per_atom_of_its_element": {"Fe 3d": 0.38, "N 2p": 0.13}}, "structure": {"cell": {"a": 2.819, "c": 5.039}, "sites": [["Fe", "2a", 0, 0, 0], ["N", "2c", "1/3", "2/3", 0.25]], "relaxed_in": "r²SCAN", "starting_structure": "a calculated one from the Materials Project"}, "ground_state": {"method": "r²SCAN", "program": "our DFT code", "energy_above_hull_meV_per_atom": 172, "magnetic_order": "antiferromagnetic"}, "notes_on_the_results": {"notes": ["Within 1.5 eV of the Fermi level the density of states, per eV and atom and averaged over about 0.1 eV, is highest (1.41) at +1.05 eV. Within 1.5 eV of the Fermi level it is lowest (0.21) at −0.10 eV.", "The remaining notes are on the crystal's structure and ground state.", "The crystal lies 172 meV per atom above another structure of this formula, a measured one (COD 1535284) in space group F-43m."]}, "run_times": {"this_property": ["Our DFT code, r²SCAN single point with density of states (4 atoms, 1,372 k-points, 9,477-point k-mesh for the density of states, spin-polarised): 12 s on 16 vCPUs (AMD EPYC)."]}}